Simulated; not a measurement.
{"formula": "NaYO2", "space_group": "C2/c", "property": "phonon spectrum", "method": {"name": "harmonic phonons by finite displacements in r²SCAN", "program": "The DFT code for the forces and phonopy 4.13 for the interpolation, with our own scripts for the force constants and sums", "known_error": "In our tests of r²SCAN on insulators without moments, the highest optical frequency at Γ, without any longitudinal shift, was typically 1.3% from the measured one (91 crystals) and the entropy at 298 K 1.2% (62), with nine in ten within about 6 and 4%, but one soft polar mode was 30% too low."}, "notes": ["The force constants are from frozen waves at 6 distinct wavevectors, on a superlattice that is at least 11 Å across.", "The LO–TO splitting is from Born charges and ε∞ found by perturbation theory with r²SCAN.", "The optical frequencies at Γ are without the shift of the longitudinal modes.", "The sums over the modes are given whether or not the crystal survives to each temperature, and leave out anharmonicity and thermal expansion.", "An instability between the calculated wavevectors could be missed, as could a weak one to a uniform strain.", "The Debye temperature is that of a Debye spectrum with the same mean frequency, and can lie far from the usual one, which rests on the sound waves.", "The dispersion's lines are in the reciprocal axes of the conventional cell, and run from Γ up to the wave that doubles the primitive cell. A point with * is interpolated, which is least sure for the lowest branches, and can make a real mode imaginary. At ζ = 0 the longitudinal modes have their shift for that direction.", "Wavevectors q are in the reciprocal axes of the conventional cell. After ≡ comes the shortest equivalent one.", "The remaining notes are on the crystal's structure and ground state.", "The gap in r²SCAN is typically 20 to 30% too narrow, by our tests."], "structure": {"cell": {"a": 6.62, "b": 13.194, "c": 5.931, "beta": 122.95}, "sites": [["Na", "4e", 0, 0.0557, 0.25], ["Na", "4e", 0, 0.8196, 0.25], ["Y", "4e", 0, 0.3068, 0.25], ["Y", "4e", 0, 0.5673, 0.25], ["O", "8f", 0.2072, 0.4366, 0.2082], ["O", "8f", 0.2294, 0.3119, 0.7096]], "relaxed_in": "r²SCAN", "starting_structure": "a measured one from the Crystallography Open Database"}, "values": {"has_imaginary_modes": false, "highest_frequency_cm-1": 601, "optical_frequencies_at_gamma_cm-1": [98, 100, 109, 113, 158, 161, 163, 180, 197, 198, 205, 208, 211, 213, 233, 246, 265, 265, 266, 267, 274, 276, 291, 297, 299, 301, 328, 334, 338, 347, 351, 357, 362, 366, 369, 390, 405, 409, 415, 417, 422, 458, 484, 555, 555], "highest_longitudinal_frequency_at_gamma_cm-1": 601, "frequencies_at_zone_boundary_cm-1": {"q = (1/2, 1/2, 0)": [73, 93, 96, 119, 121, 142, 142, 152, 154, 165, 174, 184, 185, 198, 206, 230, 232, 241, 245, 252, 257, 258, 263, 275, 277, 291, 291, 293, 308, 327, 330, 343, 348, 361, 363, 365, 369, 377, 392, 395, 402, 414, 436, 485, 522, 524, 555, 560], "q = (1, 0, 0) ≡ (0, 1, 0)": [82, 87, 92, 100, 103, 106, 132, 148, 153, 165, 174, 182, 187, 193, 219, 228, 232, 240, 241, 244, 245, 246, 258, 259, 271, 296, 307, 316, 325, 336, 344, 344, 350, 362, 367, 377, 382, 382, 393, 405, 414, 418, 423, 444, 492, 535, 575, 598], "q = (1/2, 1/2, 1/2)": [85, 94, 113, 114, 122, 133, 136, 145, 160, 169, 174, 187, 193, 204, 207, 221, 229, 235, 241, 248, 254, 256, 259, 274, 278, 286, 295, 295, 319, 326, 329, 332, 354, 359, 360, 368, 373, 381, 388, 392, 412, 426, 436, 454, 522, 542, 559, 565], "q = (0, 0, 1/2)": [101, 101, 110, 110, 120, 120, 133, 133, 160, 160, 166, 166, 191, 191, 200, 200, 206, 206, 261, 261, 264, 264, 268, 268, 283, 283, 308, 308, 327, 327, 333, 333, 352, 352, 360, 360, 367, 367, 394, 394, 426, 426, 449, 449, 515, 515, 555, 555], "q = (1, 0, 1/2) ≡ (0, 1, 1/2)": [107, 107, 113, 113, 119, 119, 143, 143, 158, 158, 171, 171, 185, 185, 208, 208, 236, 236, 240, 240, 261, 261, 265, 265, 272, 272, 307, 307, 323, 323, 336, 336, 345, 345, 349, 349, 370, 370, 399, 399, 423, 423, 457, 457, 528, 528, 567, 567]}, "dispersion_cm-1": {"(ζ, 0, 0)": {"ζ = 0": [0, 0, 0, 100, 106, 113, 113, 158, 161, 166, 180, 198, 198, 205, 208, 211, 213, 233, 251, 265, 266, 267, 267, 276, 281, 291, 297, 299, 303, 328, 338, 346, 347, 351, 362, 366, 368, 390, 405, 409, 413, 415, 422, 458, 484, 555, 555, 573], "ζ = 1/2*": [75, 90, 97, 117, 129, 138, 141, 146, 157, 164, 172, 172, 201, 208, 208, 224, 234, 236, 240, 247, 253, 263, 268, 275, 276, 287, 289, 296, 314, 329, 331, 340, 348, 361, 363, 365, 368, 377, 390, 391, 408, 409, 436, 485, 521, 528, 554, 560], "ζ = 1": [82, 87, 92, 100, 103, 106, 132, 148, 153, 165, 174, 182, 187, 193, 219, 228, 232, 240, 241, 244, 245, 246, 258, 259, 271, 296, 307, 316, 325, 336, 344, 344, 350, 362, 367, 377, 382, 382, 393, 405, 414, 418, 423, 444, 492, 535, 575, 598]}, "(0, ζ, 0)": {"ζ = 0": [0, 0, 0, 98, 100, 109, 113, 158, 161, 163, 180, 197, 198, 206, 208, 211, 213, 233, 246, 265, 265, 267, 268, 274, 276, 297, 299, 301, 328, 328, 334, 347, 351, 357, 362, 366, 369, 390, 401, 409, 415, 417, 422, 458, 484, 545, 555, 601], "ζ = 1/2*": [47, 53, 91, 97, 100, 105, 121, 138, 161, 171, 178, 186, 186, 199, 213, 228, 230, 235, 240, 245, 254, 263, 266, 266, 276, 296, 306, 308, 319, 332, 339, 343, 358, 364, 367, 372, 373, 392, 393, 404, 410, 417, 420, 457, 486, 539, 566, 600], "ζ = 1": [82, 87, 92, 100, 103, 106, 132, 148, 153, 165, 174, 182, 187, 193, 219, 228, 232, 240, 241, 244, 245, 246, 258, 259, 271, 296, 307, 316, 325, 336, 344, 344, 350, 362, 367, 377, 382, 382, 393, 405, 414, 418, 423, 444, 492, 535, 575, 598]}, "(0, 0, ζ)": {"ζ = 0": [0, 0, 0, 100, 106, 113, 119, 158, 161, 169, 180, 198, 199, 205, 208, 211, 213, 233, 264, 265, 266, 267, 271, 276, 278, 291, 297, 299, 324, 328, 338, 347, 351, 353, 362, 366, 369, 390, 405, 409, 415, 417, 422, 458, 484, 555, 555, 558], "ζ = 1/4*": [60, 64, 87, 110, 114, 123, 134, 141, 147, 155, 168, 184, 187, 203, 204, 204, 210, 228, 263, 266, 268, 269, 272, 278, 283, 285, 295, 300, 318, 326, 328, 341, 348, 357, 357, 370, 372, 382, 400, 404, 421, 422, 427, 455, 499, 543, 555, 556], "ζ = 1/2": [101, 101, 110, 110, 120, 120, 133, 133, 160, 160, 166, 166, 191, 191, 200, 200, 206, 206, 261, 261, 264, 264, 268, 268, 283, 283, 308, 308, 327, 327, 333, 333, 352, 352, 360, 360, 367, 367, 394, 394, 426, 426, 449, 449, 515, 515, 555, 555]}}, "density_of_states": {"bin_width_cm-1": 40, "percent_of_modes": [0, 1, 8, 9, 9, 9, 14, 8, 13, 10, 7, 2, 2, 4, 2]}, "mean_frequency_cm-1": 287, "mean_frequency_by_element_cm-1": {"Na": 201, "Y": 198, "O": 374}, "debye_temperature_of_the_mean_frequency_K": 550, "widest_gap_cm-1": 0, "zero_point_energy_meV_per_atom": 53.3, "vibrational_free_energy_meV_per_atom": {"50 K": 53, "100 K": 52, "200 K": 42, "298 K": 23, "600 K": -72, "1000 K": -256}, "vibrational_entropy_J_per_K_mol_atoms": {"50 K": 1.0, "100 K": 4.8, "200 K": 14.1, "298 K": 21.8, "600 K": 37.7, "1000 K": 50.1}, "isochoric_heat_capacity_J_per_K_mol_atoms": {"50 K": 2.7, "100 K": 9.0, "200 K": 17.5, "298 K": 21.0, "600 K": 23.8, "1000 K": 24.5}, "isochoric_specific_heat_at_298_K_J_per_g_K": 0.582, "mean_on_site_force_constant_N_per_m": {"Na": 61, "Y": 251, "O": 141}, "rms_displacement_along_one_axis_at_298_K_Å": {"Na": 0.113, "Y": 0.065, "O": 0.078}, "rms_displacement_along_one_axis_at_0_K_Å": {"Na": 0.065, "Y": 0.034, "O": 0.056}, "rms_displacement_by_axis_at_298_K_Å": {"Na": {"a": 0.088, "b": 0.091, "c": 0.138}, "Y": {"a": 0.067, "b": 0.062, "c": 0.062}, "O": {"a": 0.077, "b": 0.076, "c": 0.079}}}, "ground_state": {"method": "r²SCAN", "program": "dft", "energy_above_hull_meV_per_atom": 0, "magnetic_order": "none"}, "notes_on_the_results": {"notes": ["The zone's boundary is listed only where a wave doubles the cell. The softest mode there has 68% of its kinetic energy on Y, 18% on O and 14% on Na. Na moves furthest.", "The spectrum has no gap wider than 6 cm⁻¹."]}, "run_times": {"this_property": ["r²SCAN single point, 29 runs (16 atoms, 48 k-points): 14 to 19 s each on 4 vCPUs (AMD EPYC), summing to 7.9 min.", "r²SCAN single point, 86 runs (32 atoms, 24 k-points): 9 to 13 s each on 16 vCPUs (AMD EPYC), summing to 16 min.", "r²SCAN DFPT permittivity and Born charges with their ground state (16 atoms, 45 k-points, further k-points of its own for the field's response): 10 s on 16 vCPUs (AMD EPYC).", "phonopy, phonon spectrum and thermal properties from given force constants (16 atoms): 6 s on 4 vCPUs (AMD EPYC).", "phonopy, phonon density of states from given force constants (16 atoms): 4 s on 4 vCPUs (AMD EPYC).", "phonopy, phonon dispersion from given force constants (16 atoms): 2 s on 4 vCPUs (AMD EPYC).", "Together these used 4.7 vCPU-hours."]}}